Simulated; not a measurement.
{"formula": "Ca7RuN6", "space_group": "Pbcn", "property": "band gap", "method": {"name": "HSE06, without phonons or spin–orbit coupling, but for the values that name the coupling", "program": "dft", "known_error": "In our tests on 13 compounds of Ru, Rh or Os without moments, to which it gave under 2.3 eV, HSE06's gap was always wider than the measured one, by 0.35 eV on average."}, "notes": ["HSE06's band edges were sought on its k-mesh, at points where the ground state's bands lie at or near their edges, and where its own levels pointed to a narrower gap. So a place that symmetry doesn't fix is usually taken from those bands, and is only rough.", "Coordinates of k are in the reciprocal axes of the conventional cell."], "values": {"band_gap_eV": 1.18, "gap_type": "direct", "valence_top_at": "near k = (0, 0.19, 0)", "conduction_bottom_at": "near k = (0, 0.19, 0)", "least_direct_gap_eV": 1.18, "band_gap_with_spin_orbit_eV": 1.19}, "structure": {"cell": {"a": 10.9, "b": 6.195, "c": 13.232}, "sites": [["Ca", "4c", 0, 0.0639, 0.25], ["Ca", "8d", 0.0379, 0.2282, 0.5209], ["Ca", "8d", 0.2061, 0.398, 0.1119], ["Ca", "8d", 0.2253, 0.3661, 0.8709], ["Ru", "4c", 0, 0.5748, 0.25], ["N", "8d", 0.0376, 0.3966, 0.3638], ["N", "8d", 0.134, 0.2416, 0.7042], ["N", "8d", 0.1673, 0.0958, 0.9895]], "relaxed_in": "r²SCAN", "starting_structure": "a calculated one from the Materials Project"}, "ground_state": {"method": "r²SCAN", "program": "dft", "energy_above_hull_meV_per_atom": 100, "band_gap_eV": 0.48, "magnetic_order": "none"}, "notes_on_the_results": {"notes": ["The valence bands are as high at Γ, to within 0.01 eV.", "The gap with spin–orbit coupling is HSE06's, plus the 0.01 eV that the coupling adds to the gap in r²SCAN on this structure."]}, "run_times": {"this_property": ["HSE06 single point with band energies (56 atoms, 8 k-points, bands at 8 k-points): 36 s on 32 vCPUs (AMD EPYC).", "r²SCAN+SOC single point with band energies (56 atoms, 24 k-points, with a search for the band edges over many further k-points): 88 s on 16 vCPUs (Intel Xeon).", "Together these used 43 vCPU-minutes.", "Of these, the runs added for a study of the band edges with spin–orbit coupling (methods run: r²SCAN+SOC) used 23 vCPU-minutes.", "A calculation may also rest on runs that weren't added for it."]}}